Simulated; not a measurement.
{"formula": "Fe8N", "space_group": "I4/mmm", "property": "electric field gradients and quadrupole couplings", "method": {"name": "r²SCAN", "program": "dft", "known_error": "In our tests on 74 crystals, none a known magnet or with a U, 83 quadrupole couplings lay typically 10% from the measured ones, but small ones can be far off, and in four salts with nearly degenerate d orbitals Fe's Mössbauer splittings were mostly 1.6 to 3 times too large."}, "notes": ["The gradients are for atoms at rest. Vzz is the tensor's principal value of largest size. A coupling is the size of eQVzz/h, for the isotope's tabulated quadrupole moment Q (Stone, IAEA, INDC(NDS)-0833, 2021). A site's number counts its element's sites in the structure's order.", "The gradients are those of the magnetic state, whose order, uneven filling of the orbitals or slight distortion can give a site a gradient or an asymmetry that the structure's symmetry forbids. Where it makes a site's atoms differ, the largest is given. An NQR line leaves out the hyperfine field of that order, which would split it.", "The remaining notes are on the crystal's structure and ground state.", "r²SCAN can give a metal moments that are too large, or that the real one lacks, and can choose the wrong order."], "caution": "Some of these results are doubtful; see the notes after them.", "values": {"sites": {"Fe1": {"Vzz_1e21_V_per_m2": -1.38, "asymmetry": 0.0}, "Fe2": {"Vzz_1e21_V_per_m2": -2.2, "asymmetry": 0.0}, "Fe3": {"Vzz_1e21_V_per_m2": -1.52, "asymmetry": 0.26}, "N": {"Vzz_1e21_V_per_m2": -1.78, "asymmetry": 0.0, "Vzz_axis": "along c (towards a neighbouring Fe)", "isotope": "14N", "quadrupole_coupling_size_MHz": 0.88, "highest_NQR_line_MHz": 0.66}}}, "structure": {"cell": {"a": 5.72, "c": 6.172}, "sites": [["Fe", "4d", 0, 0.5, 0.25], ["Fe", "4e", 0, 0, 0.2986], ["Fe", "8h", 0.2409, 0.2409, 0], ["N", "2a", 0, 0, 0]], "relaxed_in": "r²SCAN", "starting_structure": "a calculated one from the Materials Project"}, "ground_state": {"method": "r²SCAN", "program": "dft", "energy_above_hull_meV_per_atom": 0, "magnetic_order": "ferromagnetic"}, "notes_on_the_results": {"notes": ["By Löwdin's projections, N's p orbital along the axis of Vzz holds 1.49 electrons, and the two across it 1.46 each on average. These counts move charge from anions to cations, so they compare only between sites with like neighbours, and to about 0.03 electron. So small an imbalance says little about the gradient.", "At Fe1, Fe2 and Fe3, a coarser mesh of k-points may change the gradient by up to a quarter, or by 0.04 × 10²¹ V/m² where it is small."]}, "run_times": {"this_property": ["r²SCAN single point with electric field gradients, 2 runs (9 atoms, spin-polarised): 19 s (1,944 k-points) and 85 s (16×16×16 k-mesh) on 16 vCPUs.", "r²SCAN single point (9 atoms, 864 k-points, spin-polarised): 96 s on 4 vCPUs (AMD EPYC).", "Together these used 34 vCPU-minutes."]}}